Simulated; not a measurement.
{"formula": "FeSb2O4", "space_group": "Pbam", "property": "the optical frequencies, with the atoms that move in each", "method": {"name": "lattice dynamics at Γ, starting from the crystal as relaxed in revPBE", "program": "our DFT code", "run_in": "revPBE", "as_run": ["Our DFT code calculated the vibrations at Γ by perturbation theory in revPBE, for the relaxed crystal, in its magnetic order."], "in_general": "The harmonic frequencies at the zone centre of the primitive cell are calculated in the ground state's own method and magnetic order, for a metal or an insulator. They leave out the longitudinal shift, anharmonicity and the rest of the zone, so they can't show that a crystal is stable. Against 15 or more crystals' measurements, r²SCAN's and HSE06's highest frequency was typically 2 or 3% off, more if soft. Our DFT code gives the force constants, or VASP the forces on displaced atoms, from which our own scripts take them. The scripts impose the crystal's symmetry and the acoustic sum rule, and find the modes."}, "notes": ["Our DFT code calculated the vibrations at Γ by perturbation theory in revPBE, for the relaxed crystal, in its magnetic order."], "values": {"lowest_optical_vibration_at_Γ_in_cm⁻¹": 41, "highest_vibration_at_Γ_without_the_longitudinal_shift_in_cm⁻¹": 669}, "structure": {"cell": {"a": 8.743, "b": 9.054, "c": 5.944}, "sites": [["Fe", "4e", 0, 0, 0.2234], ["Sb", "4g", 0.1599, 0.3252, 0], ["Sb", "4h", 0.1819, 0.6748, 0.5], ["O", "4g", 0.1461, 0.1076, 0], ["O", "4h", 0.0971, 0.1339, 0.5], ["O", "8i", 0.1824, 0.8303, 0.249]], "relaxed_in": "revPBE", "starting_structure": "a measured one from the Crystallography Open Database"}, "notes_on_the_results": {"notes": ["Optical vibrations at Γ in cm⁻¹, each with the element that has the largest share of its kinetic energy: 41 (79% Sb), 43 (86% Sb), 46 (87% Sb), 46 (75% Sb), 62 (80% Sb), 70 (80% Sb), 77 (71% Sb), 78 (71% Sb), 82 (49% O), 82 (82% Sb), 84 (72% Sb), 89 (92% O), 91 (84% Sb), 92 (82% O), 103 (82% Sb), 105 (46% O), 109 (92% Sb), 117 (69% Sb), 120 (62% O), 129 (58% Fe), 130 (51% Fe), 132 (71% Sb), 136 (61% Sb), 140 (46% O), 143 (41% O), 152 (58% O), 155 (79% Sb), 157 (77% Sb), 162 (52% O), 166 (81% Fe), 173 (89% Sb), 176 (50% Fe), 178 (75% Fe), 187 (38% Sb), 190 (45% Fe), 194 (63% Fe), 203 (48% Fe), 221 (65% O), 232 (90% O), 232 (70% O), 233 (47% O), 240 (67% O), 250 (62% O), 257 (74% O), 264 (83% O), 264 (82% O), 280 (77% O), 287 (79% O), 307 (81% O), 308 (84% O), 319 (72% O), 332 (59% O), 334 (57% O), 350 (86% O), 352 (84% O), 356 (89% O), 357 (98% O), 401 (91% O), 415 (95% O), 418 (88% O), 420 (96% O), 431 (87% O), 432 (97% O), 437 (86% O), 470 (91% O), 511 (93% O), 511 (93% O), 513 (93% O), 513 (93% O), 529 (92% O), 533 (92% O), 537 (92% O), 560 (94% O), 570 (92% O), 581 (92% O), 595 (94% O), 631 (94% O), 637 (91% O), 639 (94% O), 643 (93% O), 669 (93% O). In a polar crystal these are the transverse frequencies.", "Each element's frequency in cm⁻¹, if one of its atoms moved in every primitive cell, all in step, with the other atoms held, as a root mean square over sites and directions: Fe 191, Sb 195 and O 402. The root mean square of all the frequencies at Γ, with the three acoustic ones as zero, is 329 cm⁻¹."]}, "run_times": {"this_calculation": ["Our DFT code, revPBE DFPT Γ-point phonons with their ground state (28 atoms, 90 k-points, spin-polarised): 2.1 h on 16 vCPUs (AMD EPYC).", "Our DFT code, revPBE DFPT Γ-point phonons with their ground state (28 atoms, 350 k-points, spin-polarised): 6.4 h on 32 vCPUs (AMD EPYC).", "Together these used 239 vCPU-hours."]}}